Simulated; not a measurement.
{"material": "amorphous La₀.₉Ti₀.₁O₁.₅₅ on SiGe", "family": "amorphous insulators on silicon, germanium and other cubic channels", "design": {"channel": "SiGe", "host": "La", "guest": "Ti", "share": 0.1, "nitrogen": 0}, "what": "one periodic stack of amorphous La₀.₉Ti₀.₁O₁.₅₅ and SiGe(001), with two interfaces", "formula": "La38Ti4Ge44O81Si44", "method": "A stack is periodic, with two abrupt interfaces on SiGe(001), and has no native oxide, interlayer, hydrogen or fixed charge. The insulator has just enough extra anions to take the electrons of the faces' cut bonds. The channel is an unstrained, ordered cell of eight atoms, and not a random alloy. The insulator was melted and quenched between the faces by the learned potential PET-MAD, with every mass set to 25 u, under restraints that keep the channel whole, its back bonds free of anions, the anions apart and the film unpolarised. Then r²SCAN relaxed it for up to about eight steps at one k-point, with the channel's inner planes held, and lined up the two sides by the potentials at their atoms. The insulator's edges are medians over 6 cells of the glass alone, which PET-MAD quenched and r²SCAN relaxed. They are from PBE0 with 1/ε∞ of exact exchange, in one snapshot of PET-MAD's zero-point and 300 K vibrations. The channel's edges are HSE06's at r²SCAN's lattice, with the valence edge raised as spin–orbit coupling raises r²SCAN's. The code is our DFT code, but for the channel's lattice and spin–orbit shift and the glass's ε∞, which are VASP's.", "check_against_measurements": {"summary": "This method failed its check, against internal photoemission from one group on 12 channels and photoemission from seven groups on silicon. Between channels, a change in the insulator's conduction edge over the channel's valence edge was 0.68 eV off (root mean square), where 0.5 was allowed and predicting no change gives 0.70. A change of insulator was 0.69 eV off for electrons, against 0.64, and 0.87 for holes, against 0.92. Without silica, both were about twice as far off as predicting no change. Against internal photoemission, the conduction edges of insulators other than silica lay 0.5 eV too low on silicon, on average, and 0.5 eV too high on germanium. Barriers for holes were 0.7 eV too high on average, and Al₂O₃'s and HfO₂'s on silicon 0.9 to 2.3 eV too high. Nine of the alloy channels weren't compared, SiGe among them. The channel's gap, which the barrier for electrons subtracts, is unchecked, as are the density, the permittivity and the bonds.", "properties": {}}, "caveats": ["The potential feels no long-range field, and it sets where the ions near the interface end up, and so the interface's dipole. Melting eight pairs again in r²SCAN moved their mean barriers by up to 0.7 eV, and the standard errors leave that out.", "A stack has a gap if r²SCAN gives it over 0.3 eV at its one k-point. The others are averaged in, and the mean is unsound if they are the majority.", "By our own rule, a cell is partly crystallised if its cations' strongest Bragg peak is over half a perfect crystal's. Glassy ones have 0.15 to 0.4 of it, and some lie between.", "The hybrid's gaps of these glasses can miss those of real films by about 2 eV either way. Silica's is 9.9 eV against a measured 8.9 (Afanas'ev and Stesmans, 2000)."], "this_stack": {"electron_barrier_ev": 2.153, "hole_barrier_ev": 2.078, "r2scan_gap_at_one_k_point_ev": 1.028}, "mean_of_all_stacks": {"electron_barrier_ev": 2.375, "hole_barrier_ev": 1.857, "percent_with_a_gap": 90.0}, "partly_crystallised": false, "strongest_bragg_peak_of_the_cations": 0.451, "mean_atom_of_the_channel_faces": {"bonds_to_insulator_anions": 2.0, "bonds_to_insulator_cations": 0.0, "bonds_along_the_face": 0.0, "share_with_under_four_bonds": 0.0}, "largest_force_left_ev_angstrom": 0.032, "quench_ps": 14.4, "structure_from_learned_potential": {"lattice_angstrom": [[11.106, 0.0, 0.0], [0.0, 11.106, 0.0], [0.0, 0.0, 32.067]], "sites_fractional": [["Si", 0.9996, 0.9721, 0.4457], ["Ge", 0.2749, 0.2832, 0.4317], ["Si", 0.0341, 0.5145, 0.4339], ["Ge", 0.2418, 0.7288, 0.4297], ["Si", 0.5227, 0.0157, 0.441], ["Ge", 0.7299, 0.232, 0.4311], ["Si", 0.5003, 0.4742, 0.4328], ["Ge", 0.7782, 0.7778, 0.4324], ["Si", 0.1288, 0.3807, 0.3874], ["Ge", 0.3835, 0.1201, 0.3945], ["Si", 0.118, 0.8731, 0.3925], ["Ge", 0.3945, 0.6206, 0.3899], ["Si", 0.6207, 0.3668, 0.386], ["Ge", 0.8938, 0.1176, 0.3973], ["Si", 0.6264, 0.8859, 0.3922], ["Ge", 0.888, 0.6233, 0.3918], ["Si", 0.0042, 0.2481, 0.3486], ["Ge", 0.2464, 0.0013, 0.3497], ["Si", 0.0038, 0.7504, 0.3466], ["Ge", 0.2537, 0.5065, 0.3455], ["Si", 0.4975, 0.2433, 0.3457], ["Ge", 0.7551, 0.0068, 0.3486], ["Si", 0.5099, 0.755, 0.3476], ["Ge", 0.7491, 0.5021, 0.3477], ["Si", 0.1223, 0.125, 0.3031], ["Ge", 0.3778, 0.375, 0.3031], ["Si", 0.1223, 0.625, 0.3031], ["Ge", 0.3778, 0.875, 0.3031], ["Si", 0.6223, 0.125, 0.3031], ["Ge", 0.8778, 0.375, 0.3031], ["Si", 0.6223, 0.625, 0.3031], ["Ge", 0.8778, 0.875, 0.3031], ["Si", 0.0027, 0.0, 0.2598], ["Ge", 0.2472, 0.25, 0.2598], ["Si", 0.0027, 0.5, 0.2598], ["Ge", 0.2472, 0.75, 0.2598], ["Si", 0.5027, 0.0, 0.2598], ["Ge", 0.7472, 0.25, 0.2598], ["Si", 0.5027, 0.5, 0.2598], ["Ge", 0.7472, 0.75, 0.2598], ["Si", 0.1223, 0.375, 0.2165], ["Ge", 0.3778, 0.125, 0.2165], ["Si", 0.1223, 0.875, 0.2165], ["Ge", 0.3778, 0.625, 0.2165], ["Si", 0.6223, 0.375, 0.2165], ["Ge", 0.8778, 0.125, 0.2165], ["Si", 0.6223, 0.875, 0.2165], ["Ge", 0.8778, 0.625, 0.2165], ["Si", 0.0027, 0.25, 0.1732], ["Ge", 0.2472, 0.0, 0.1732], ["Si", 0.0027, 0.75, 0.1732], ["Ge", 0.2472, 0.5, 0.1732], ["Si", 0.5027, 0.25, 0.1732], ["Ge", 0.7472, 0.0, 0.1732], ["Si", 0.5027, 0.75, 0.1732], ["Ge", 0.7472, 0.5, 0.1732], ["Si", 0.1223, 0.125, 0.1299], ["Ge", 0.3778, 0.375, 0.1299], ["Si", 0.1223, 0.625, 0.1299], ["Ge", 0.3778, 0.875, 0.1299], ["Si", 0.6223, 0.125, 0.1299], ["Ge", 0.8778, 0.375, 0.1299], ["Si", 0.6223, 0.625, 0.1299], ["Ge", 0.8778, 0.875, 0.1299], ["Si", 0.0071, 0.9969, 0.0867], ["Ge", 0.2508, 0.2474, 0.0874], ["Si", 0.0097, 0.4941, 0.086], ["Ge", 0.2517, 0.7458, 0.0853], ["Si", 0.5068, 0.9975, 0.0861], ["Ge", 0.7526, 0.2458, 0.0851], ["Si", 0.5082, 0.4974, 0.0872], ["Ge", 0.7491, 0.7489, 0.087], ["Si", 0.1304, 0.368, 0.0416], ["Ge", 0.3876, 0.1289, 0.0451], ["Si", 0.1266, 0.8725, 0.0429], ["Ge", 0.3922, 0.6251, 0.0429], ["Si", 0.6284, 0.3748, 0.0433], ["Ge", 0.8909, 0.1242, 0.0419], ["Si", 0.6279, 0.8751, 0.0421], ["Ge", 0.8865, 0.6244, 0.0463], ["Si", 0.0317, 0.2261, 0.9974], ["Ge", 0.2456, 0.0171, 0.0033], ["Si", 0.9901, 0.7586, 0.0025], ["Ge", 0.2871, 0.4725, 0.0017], ["Si", 0.4989, 0.2607, 0.001], ["Ge", 0.7744, 0.9837, 0.9987], ["Si", 0.5331, 0.7313, 0.9992], ["Ge", 0.7467, 0.5176, 0.0023], ["O", 0.3728, 0.284, 0.5542], ["Ti", 0.2812, 0.529, 0.6734], ["La", 0.6087, 0.0171, 0.7379], ["La", 0.2004, 0.0903, 0.8998], ["O", 0.6336, 0.6296, 0.9853], ["O", 0.1281, 0.6438, 0.5631], ["O", 0.2918, 0.7428, 0.7947], ["O", 0.7056, 0.5842, 0.8366], ["Ti", 0.3677, 0.3315, 0.6099], ["La", 0.768, 0.0007, 0.8396], ["O", 0.7488, 0.3074, 0.4786], ["O", 0.3359, 0.367, 0.6788], ["O", 0.2509, 0.2137, 0.6218], ["O", 0.4867, 0.9312, 0.6512], ["O", 0.2944, 0.1936, 0.7497], ["La", 0.4969, 0.8027, 0.8192], ["O", 0.8008, 0.4855, 0.952], ["O", 0.5354, 0.1535, 0.6871], ["La", 0.0541, 0.0032, 0.6323], ["O", 0.1424, 0.6074, 0.4484], ["La", 0.2816, 0.7352, 0.9197], ["O", 0.1061, 0.4367, 0.803], ["La", 0.8593, 0.206, 0.7355], ["O", 0.9174, 0.4291, 0.8741], ["O", 0.9815, 0.0686, 0.8766], ["O", 0.8141, 0.6419, 0.5637], ["La", 0.1383, 0.8502, 0.8305], ["O", 0.09, 0.9086, 0.7613], ["O", 0.7613, 0.2099, 0.8583], ["O", 0.6028, 0.8363, 0.5515], ["O", 0.5944, 0.2358, 0.7694], ["O", 0.4271, 0.6094, 0.8778], ["O", 0.039, 0.6995, 0.9598], ["La", 0.2006, 0.4875, 0.5224], ["O", 0.2155, 0.9926, 0.5806], ["La", 0.7978, 0.8358, 0.5406], ["O", 0.6172, 0.1083, 0.5712], ["La", 0.7875, 0.509, 0.5019], ["La", 0.9868, 0.6744, 0.6203], ["O", 0.9652, 0.2898, 0.9589], ["La", 0.7119, 0.1558, 0.6363], ["O", 0.4726, 0.952, 0.4821], ["La", 0.1613, 0.8341, 0.5368], ["O", 0.0726, 0.0054, 0.4875], ["O", 0.9261, 0.805, 0.8479], ["O", 0.9294, 0.164, 0.6202], ["La", 0.5103, 0.9805, 0.9174], ["O", 0.5602, 0.0022, 0.8126], ["La", 0.6294, 0.6213, 0.9007], ["O", 0.7237, 0.7239, 0.4814], ["O", 0.1271, 0.0857, 0.699], ["O", 0.7826, 0.0296, 0.6897], ["La", 0.4108, 0.1603, 0.8107], ["O", 0.2884, 0.7649, 0.4808], ["O", 0.6053, 0.4023, 0.8979], ["La", 0.3421, 0.0949, 0.6791], ["La", 0.5403, 0.3513, 0.708], ["La", 0.8411, 0.5154, 0.709], ["O", 0.6392, 0.8446, 0.8774], ["La", 0.0363, 0.3422, 0.6302], ["O", 0.2552, 0.5209, 0.9501], ["La", 0.6897, 0.501, 0.6123], ["O", 0.2162, 0.0544, 0.8193], ["O", 0.9867, 0.469, 0.4785], ["O", 0.3556, 0.785, 0.5676], ["O", 0.5673, 0.197, 0.9629], ["O", 0.6291, 0.5361, 0.6911], ["La", 0.9358, 0.8868, 0.9129], ["La", 0.8983, 0.849, 0.7225], ["La", 0.4953, 0.7308, 0.5007], ["O", 0.6155, 0.126, 0.4548], ["O", 0.1223, 0.5355, 0.667], ["La", 0.161, 0.356, 0.739], ["O", 0.574, 0.8121, 0.7459], ["Ti", 0.1662, 0.0626, 0.7568], ["O", 0.6982, 0.3959, 0.5533], ["O", 0.8043, 0.0105, 0.773], ["O", 0.4017, 0.1568, 0.887], ["La", 0.4659, 0.96, 0.5823], ["O", 0.2829, 0.5508, 0.7325], ["O", 0.8313, 0.3958, 0.7784], ["O", 0.1014, 0.3488, 0.5609], ["O", 0.9879, 0.3433, 0.7037], ["O", 0.3925, 0.3881, 0.4516], ["O", 0.4197, 0.3697, 0.8287], ["Ti", 0.3865, 0.6379, 0.5919], ["O", 0.9324, 0.6623, 0.7542], ["La", 0.2799, 0.544, 0.8186], ["O", 0.4824, 0.7801, 0.9554], ["La", 0.3946, 0.3699, 0.9013], ["O", 0.3174, 0.9625, 0.7354], ["La", 0.7552, 0.277, 0.9267], ["O", 0.7408, 0.3088, 0.6853], ["O", 0.2067, 0.2734, 0.4806], ["La", 0.0059, 0.2659, 0.8405], ["O", 0.1652, 0.3114, 0.8909], ["O", 0.5765, 0.5303, 0.4707], ["O", 0.1317, 0.1253, 0.9806], ["O", 0.7546, 0.0224, 0.9454], ["O", 0.8885, 0.4888, 0.635], ["La", 0.234, 0.7786, 0.7222], ["La", 0.5766, 0.2566, 0.5254], ["O", 0.0615, 0.8239, 0.6734], ["La", 0.184, 0.1734, 0.541], ["O", 0.4009, 0.569, 0.5405], ["La", 0.6621, 0.3735, 0.8226], ["O", 0.8856, 0.8592, 0.9891], ["O", 0.3053, 0.4874, 0.6099], ["O", 0.5272, 0.3319, 0.6232], ["O", 0.1343, 0.8866, 0.9042], ["O", 0.349, 0.6765, 0.6596], ["O", 0.9759, 0.8628, 0.5825], ["O", 0.5395, 0.6467, 0.6084], ["O", 0.8042, 0.7201, 0.6737], ["O", 0.3739, 0.8794, 0.8745], ["La", 0.9166, 0.5874, 0.8203], ["O", 0.0498, 0.183, 0.7724], ["La", 0.0461, 0.4811, 0.9248], ["La", 0.5793, 0.7404, 0.6773], ["O", 0.8872, 0.8807, 0.4601], ["O", 0.3163, 0.9783, 0.9562], ["O", 0.15, 0.6324, 0.8689], ["O", 0.3956, 0.3561, 0.9831]]}, "structure_after_r2scan": {"lattice_angstrom": [[11.106, 0.0, 0.0], [0.0, 11.106, 0.0], [0.0, 0.0, 32.067]], "sites_fractional": [["Si", 0.9858, 0.9725, 0.4414], ["Ge", 0.2647, 0.2806, 0.4295], ["Si", 0.0218, 0.5154, 0.4312], ["Ge", 0.2298, 0.7284, 0.4283], ["Si", 0.5172, 0.0124, 0.4355], ["Ge", 0.7183, 0.2328, 0.4316], ["Si", 0.4897, 0.4729, 0.4317], ["Ge", 0.7657, 0.7757, 0.43], ["Si", 0.1219, 0.3805, 0.3863], ["Ge", 0.3755, 0.1208, 0.3929], ["Si", 0.1117, 0.8726, 0.3908], ["Ge", 0.3863, 0.6228, 0.39], ["Si", 0.6154, 0.3673, 0.3856], ["Ge", 0.8847, 0.1233, 0.3971], ["Si", 0.6234, 0.8849, 0.3886], ["Ge", 0.8789, 0.6254, 0.3902], ["Si", 0.0008, 0.2471, 0.3476], ["Ge", 0.2438, 0.9987, 0.3483], ["Si", 0.9999, 0.7485, 0.3455], ["Ge", 0.2505, 0.5045, 0.3451], ["Si", 0.4945, 0.2426, 0.345], ["Ge", 0.7546, 0.0068, 0.3472], ["Si", 0.5057, 0.752, 0.3467], ["Ge", 0.746, 0.4992, 0.3468], ["Si", 0.1223, 0.125, 0.3031], ["Ge", 0.3778, 0.375, 0.3031], ["Si", 0.1223, 0.625, 0.3031], ["Ge", 0.3778, 0.875, 0.3031], ["Si", 0.6223, 0.125, 0.3031], ["Ge", 0.8778, 0.375, 0.3031], ["Si", 0.6223, 0.625, 0.3031], ["Ge", 0.8778, 0.875, 0.3031], ["Si", 0.0027, 0.0, 0.2598], ["Ge", 0.2472, 0.25, 0.2598], ["Si", 0.0027, 0.5, 0.2598], ["Ge", 0.2472, 0.75, 0.2598], ["Si", 0.5027, 0.0, 0.2598], ["Ge", 0.7472, 0.25, 0.2598], ["Si", 0.5027, 0.5, 0.2598], ["Ge", 0.7472, 0.75, 0.2598], ["Si", 0.1223, 0.375, 0.2165], ["Ge", 0.3778, 0.125, 0.2165], ["Si", 0.1223, 0.875, 0.2165], ["Ge", 0.3778, 0.625, 0.2165], ["Si", 0.6223, 0.375, 0.2165], ["Ge", 0.8778, 0.125, 0.2165], ["Si", 0.6223, 0.875, 0.2165], ["Ge", 0.8778, 0.625, 0.2165], ["Si", 0.0027, 0.25, 0.1732], ["Ge", 0.2472, 0.0, 0.1732], ["Si", 0.0027, 0.75, 0.1732], ["Ge", 0.2472, 0.5, 0.1732], ["Si", 0.5027, 0.25, 0.1732], ["Ge", 0.7472, 0.0, 0.1732], ["Si", 0.5027, 0.75, 0.1732], ["Ge", 0.7472, 0.5, 0.1732], ["Si", 0.1223, 0.125, 0.1299], ["Ge", 0.3778, 0.375, 0.1299], ["Si", 0.1223, 0.625, 0.1299], ["Ge", 0.3778, 0.875, 0.1299], ["Si", 0.6223, 0.125, 0.1299], ["Ge", 0.8778, 0.375, 0.1299], ["Si", 0.6223, 0.625, 0.1299], ["Ge", 0.8778, 0.875, 0.1299], ["Si", 0.0018, 1.0, 0.0868], ["Ge", 0.248, 0.2495, 0.0873], ["Si", 0.0045, 0.4975, 0.0862], ["Ge", 0.2481, 0.7488, 0.0855], ["Si", 0.5022, 0.0, 0.0862], ["Ge", 0.7482, 0.2497, 0.0852], ["Si", 0.5037, 0.5005, 0.0868], ["Ge", 0.7458, 0.7508, 0.087], ["Si", 0.1218, 0.3688, 0.0424], ["Ge", 0.382, 0.1296, 0.044], ["Si", 0.1191, 0.8737, 0.043], ["Ge", 0.3828, 0.6254, 0.0421], ["Si", 0.6218, 0.3769, 0.0423], ["Ge", 0.881, 0.1246, 0.0419], ["Si", 0.6189, 0.8736, 0.0423], ["Ge", 0.88, 0.6259, 0.0455], ["Si", 0.0199, 0.2296, 0.998], ["Ge", 0.2342, 0.0195, 0.0033], ["Si", 0.9815, 0.7623, 0.0016], ["Ge", 0.273, 0.4744, 0.0015], ["Si", 0.4886, 0.2655, 0.9996], ["Ge", 0.7628, 0.9823, 0.9995], ["Si", 0.5209, 0.7326, 0.9983], ["Ge", 0.737, 0.5224, 0.0009], ["O", 0.33, 0.2967, 0.5511], ["Ti", 0.2396, 0.5332, 0.6699], ["La", 0.567, 0.022, 0.7355], ["La", 0.1712, 0.0927, 0.9005], ["O", 0.6252, 0.6354, 0.9837], ["O", 0.0922, 0.6463, 0.5602], ["O", 0.257, 0.7431, 0.7929], ["O", 0.6718, 0.589, 0.8346], ["Ti", 0.3268, 0.3366, 0.6079], ["La", 0.7342, 0.002, 0.8364], ["O", 0.7288, 0.3087, 0.4788], ["O", 0.2947, 0.369, 0.6746], ["O", 0.2102, 0.2137, 0.6179], ["O", 0.4464, 0.9384, 0.6499], ["O", 0.2536, 0.2044, 0.7482], ["La", 0.4622, 0.8047, 0.8169], ["O", 0.7902, 0.4893, 0.9509], ["O", 0.4966, 0.1618, 0.6848], ["La", 0.0214, 0.008, 0.6292], ["O", 0.1345, 0.6028, 0.4454], ["La", 0.2532, 0.7382, 0.9193], ["O", 0.0689, 0.4432, 0.8005], ["La", 0.8158, 0.2131, 0.7337], ["O", 0.8861, 0.4238, 0.8732], ["O", 0.9504, 0.076, 0.8788], ["O", 0.7829, 0.6495, 0.5612], ["La", 0.1085, 0.8571, 0.8286], ["O", 0.0562, 0.9137, 0.7593], ["O", 0.7276, 0.2103, 0.8557], ["O", 0.5735, 0.8462, 0.55], ["O", 0.5592, 0.2399, 0.7668], ["O", 0.3961, 0.6141, 0.8766], ["O", 0.03, 0.7011, 0.9594], ["La", 0.1743, 0.4868, 0.5237], ["O", 0.1846, 0.9949, 0.5758], ["La", 0.7682, 0.8424, 0.5382], ["O", 0.5688, 0.121, 0.5688], ["La", 0.7702, 0.5105, 0.5027], ["La", 0.9498, 0.6786, 0.6179], ["O", 0.9532, 0.2913, 0.9592], ["La", 0.6696, 0.1588, 0.634], ["O", 0.4637, 0.9379, 0.4734], ["La", 0.13, 0.8346, 0.534], ["O", 0.0539, 0.0069, 0.484], ["O", 0.8967, 0.8089, 0.846], ["O", 0.8895, 0.1619, 0.6175], ["La", 0.4844, 0.9834, 0.9149], ["O", 0.5235, 0.0053, 0.8114], ["La", 0.5977, 0.6278, 0.8988], ["O", 0.7073, 0.7232, 0.4782], ["O", 0.0886, 0.0892, 0.6971], ["O", 0.7367, 0.0303, 0.6869], ["La", 0.373, 0.1639, 0.8092], ["O", 0.2678, 0.7692, 0.4793], ["O", 0.5812, 0.4091, 0.8969], ["La", 0.3015, 0.1074, 0.6775], ["La", 0.4999, 0.3581, 0.7066], ["La", 0.8019, 0.5219, 0.707], ["O", 0.6108, 0.8484, 0.8759], ["La", 0.991, 0.3439, 0.6271], ["O", 0.2352, 0.519, 0.9502], ["La", 0.6488, 0.504, 0.6115], ["O", 0.1752, 0.0652, 0.8185], ["O", 0.9677, 0.4723, 0.4749], ["O", 0.3234, 0.7879, 0.5644], ["O", 0.5509, 0.2056, 0.9596], ["O", 0.5873, 0.5441, 0.6896], ["La", 0.9055, 0.8918, 0.9112], ["La", 0.8639, 0.8561, 0.7203], ["La", 0.4716, 0.7296, 0.5014], ["O", 0.6068, 0.1219, 0.4517], ["O", 0.0803, 0.5346, 0.664], ["La", 0.1182, 0.365, 0.7357], ["O", 0.5271, 0.8167, 0.744], ["Ti", 0.1279, 0.0699, 0.7547], ["O", 0.667, 0.4012, 0.552], ["O", 0.7671, 0.0119, 0.77], ["O", 0.3722, 0.1585, 0.8859], ["La", 0.4274, 0.9654, 0.5813], ["O", 0.2442, 0.5551, 0.7282], ["O", 0.7901, 0.4049, 0.7744], ["O", 0.058, 0.3503, 0.5575], ["O", 0.9444, 0.3456, 0.7004], ["O", 0.3876, 0.3782, 0.4492], ["O", 0.3899, 0.3729, 0.8278], ["Ti", 0.3507, 0.6441, 0.5909], ["O", 0.8895, 0.6674, 0.7524], ["La", 0.2447, 0.5435, 0.8191], ["O", 0.4644, 0.7796, 0.9549], ["La", 0.3716, 0.369, 0.9013], ["O", 0.282, 0.9742, 0.7349], ["La", 0.7394, 0.2848, 0.9231], ["O", 0.6984, 0.3175, 0.681], ["O", 0.1904, 0.2672, 0.4769], ["La", 0.9807, 0.2652, 0.8385], ["O", 0.142, 0.3177, 0.8878], ["O", 0.5592, 0.5285, 0.4711], ["O", 0.1224, 0.1308, 0.9815], ["O", 0.7331, 0.0182, 0.9469], ["O", 0.8488, 0.4943, 0.6317], ["La", 0.2036, 0.7861, 0.7202], ["La", 0.538, 0.2727, 0.5238], ["O", 0.0264, 0.8287, 0.6708], ["La", 0.1455, 0.1759, 0.5381], ["O", 0.3718, 0.5713, 0.5394], ["La", 0.628, 0.3766, 0.8212], ["O", 0.8767, 0.8616, 0.9884], ["O", 0.2639, 0.4923, 0.6061], ["O", 0.487, 0.3405, 0.6193], ["O", 0.1053, 0.8905, 0.9025], ["O", 0.3049, 0.6822, 0.6552], ["O", 0.9443, 0.8686, 0.5791], ["O", 0.5038, 0.6563, 0.6069], ["O", 0.7659, 0.7273, 0.6715], ["O", 0.3428, 0.8832, 0.8727], ["La", 0.8808, 0.5914, 0.8183], ["O", 0.0075, 0.1877, 0.7695], ["La", 0.0247, 0.483, 0.9224], ["La", 0.5457, 0.748, 0.6754], ["O", 0.8745, 0.88, 0.4553], ["O", 0.2946, 0.9766, 0.955], ["O", 0.1195, 0.6303, 0.8697], ["O", 0.3823, 0.3595, 0.9835]]}, "definitions": "The barrier for holes is the channel's valence edge less the insulator's, and that for electrons is the insulator's conduction edge less the channel's. By our own rule, the glass's valence edge passes over one filled level for every 20 anions, which in oxides usually puts it 0.2 to 0.7 eV under the highest, and with nitrogen can put it further. Its conduction edge passes over up to as many empty levels that are spread over fewer than ten atoms.", "run_times": ["r²SCAN and HSE06 on the channel's crystal in our DFT code (8 atoms): 40 s on 16 vCPUs (AMD EPYC).", "melt, quench and vibrations of the glass with PET-MAD, 6 runs (92 atoms): 1,781 to 1,910 s each on 4 vCPUs (AMD EPYC).", "r²SCAN relaxation of the glass in our DFT code, 6 runs (92 atoms): 167 to 620 s each on 16 vCPUs (AMD EPYC).", "levels of the glass in our DFT code, once with HSE06 and twice with dielectric-dependent PBE0, 6 runs (92 atoms): 241 to 458 s each on 16 vCPUs (AMD EPYC, Intel Xeon).", "melt and quench of the insulator on the channel with PET-MAD, 10 runs (211 atoms): 438 to 1,113 s each on 16 vCPUs (AMD EPYC, Intel Xeon).", "r²SCAN relaxation of the stack in our DFT code, 10 runs (211 atoms): 295 to 968 s each on 16 vCPUs (Intel Xeon)."]}